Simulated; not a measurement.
{"material": "amorphous Ni₅₉Al₂₂Nb₁₂W₇", "family": "amorphous metals", "design": {"base": "Ni", "second": "Nb", "second_percent": 12, "third": "Al", "third_percent": 22, "fourth": "W", "fourth_percent": 7}, "nominal_atomic_percent": {"Al": 22.0, "Nb": 12.0, "Ni": 59.0, "W": 7.0}, "method": "One cell of this glass, which learned potentials quenched from the melt and DFT then relaxed. One cell's values scatter about the glass's. So fast a quench leaves more disorder than a real glass has, and the composition may really crystallise or unmix. VASP then calculated the cells in r²SCAN at one k-point, without spin. A cell counts as relaxed if no force is over 0.15 eV/Å. A learned potential proposes how the ions follow a strain, and directions in which it slides are pinned. That can leave one cell's modulus a fifth too high. The moduli are Voigt's averages, an upper bound. Neighbours are counted within the mean of their solid-angle shells, and their means are over the atoms. The mean bond length is over all those pairs. The check against measurements used each kind of bond's median instead, and not this mean. The formation energy is from the elements' crystals and molecules, whose runs had their own cutoff and k-meshes, with no correction.", "check_against_measurements": {"summary": "Against measurements on amorphous metals, this method's mean error, and its root-mean-square error in a change, were: density 3% high and 9% (31 cases); Young's modulus 9% low and 17% (58 cases, and 2 with no value). Over amorphous materials of all sorts, they were 1% high and 2% for 50 bond lengths, and 1% high and 13% for 53 coordination numbers. No formation energy or thermal conductivity was compared. Magnetisations were compared almost only for alloys rich in Fe, Co and Ni. The spins start parallel, so a dilute alloy can keep a moment here and really be no ferromagnet, as Co₄₅Y₅₅ did, with 0.12 T.", "properties": {"density": {"bar": "missed, with an error in a change of 9%, against a bar of 5.5% and 80% for predicting no change", "least_change_taken_as_resolved": "10%"}, "Young's modulus": {"bar": "missed, with an error in a change of 17% (20% among films), against a bar of 11% and 81% for predicting no change", "least_change_taken_as_resolved": "22%"}}}, "atoms_in_the_cell": {"Al": 22, "Nb": 12, "Ni": 59, "W": 7}, "density_g_per_cm3": 8.535, "youngs_modulus_gpa": null, "mean_coordination": 12.52, "mean_bond_length_angstrom": 2.652, "formation_energy_ev_per_atom": -0.243, "bulk_modulus_gpa": null, "shear_modulus_gpa": null, "failures": [], "structure_from_the_learned_potential": {"cubic_cell_side_angstrom": 10.788, "positions_angstrom": {"Al": [[9.581, 6.403, 7.145], [8.7, 9.017, 3.774], [2.108, 4.041, 4.701], [4.851, 7.857, 7.663], [6.383, 3.485, 3.983], [8.174, 8.914, 7.152], [9.834, 3.644, 7.583], [2.964, 6.423, 8.802], [1.501, 5.448, 0.108], [1.922, 6.778, 2.235], [9.166, 4.79, 1.551], [7.572, 2.285, 8.335], [2.336, 2.513, 10.333], [10.186, 10.723, 2.102], [2.136, 8.833, 3.996], [1.984, 7.77, 6.422], [8.36, 9.212, 0.525], [6.849, 0.159, 6.326], [5.643, 3.707, 9.163], [1.158, 10.567, 6.512], [9.072, 2.568, 10.711], [6.278, 7.697, 3.459]], "Nb": [[4.257, 5.4, 3.335], [1.589, 1.94, 2.607], [4.202, 8.94, 1.969], [9.604, 0.565, 7.778], [10.609, 2.143, 4.935], [9.894, 6.31, 3.857], [3.909, 10.047, 6.058], [5.922, 5.957, 5.622], [0.427, 7.425, 9.162], [8.235, 6.688, 10.117], [7.978, 1.046, 3.71], [3.106, 3.655, 7.607]], "Ni": [[9.251, 8.92, 9.212], [0.439, 3.418, 0.657], [9.549, 0.29, 10.246], [3.604, 4.474, 10.049], [8.202, 2.234, 5.949], [5.789, 6.18, 9.825], [4.414, 3.662, 5.418], [0.686, 10.237, 9.021], [9.851, 4.908, 9.852], [10.566, 8.811, 7.244], [8.263, 4.837, 5.886], [4.415, 1.63, 9.749], [0.757, 10.715, 4.089], [6.19, 8.552, 5.888], [6.218, 7.845, 0.782], [7.346, 0.013, 8.886], [8.203, 7.276, 5.355], [2.653, 0.819, 8.184], [1.558, 6.415, 4.502], [1.145, 5.628, 7.092], [5.4, 1.457, 4.876], [0.05, 8.437, 2.612], [9.848, 2.262, 2.271], [7.442, 4.284, 10.589], [10.516, 6.806, 0.857], [10.684, 4.591, 5.444], [2.652, 8.907, 8.329], [0.426, 4.354, 2.951], [8.899, 3.687, 3.884], [8.028, 0.705, 1.224], [9.449, 10.602, 5.474], [0.996, 2.389, 7.059], [5.529, 9.955, 4.142], [0.11, 9.198, 0.292], [3.362, 5.767, 6.009], [3.475, 1.097, 1.25], [1.192, 4.238, 8.974], [7.446, 2.991, 1.893], [4.141, 7.763, 4.69], [6.645, 1.904, 10.544], [8.352, 7.253, 1.991], [4.921, 5.41, 7.782], [6.956, 9.633, 2.286], [4.812, 10.244, 8.498], [3.418, 0.202, 3.507], [4.373, 8.263, 10.057], [7.847, 4.751, 8.323], [2.144, 7.904, 0.101], [2.661, 4.196, 1.757], [6.356, 3.623, 6.763], [3.996, 6.339, 0.873], [10.696, 8.383, 5.028], [6.684, 8.554, 9.3], [1.867, 9.96, 1.856], [0.883, 0.849, 0.389], [3.904, 2.694, 3.276], [7.46, 5.612, 3.666], [0.127, 2.089, 9.261], [7.105, 6.83, 7.585]], "W": [[4.902, 1.711, 7.327], [5.639, 1.035, 2.362], [2.9, 10.321, 10.315], [6.348, 5.546, 1.567], [2.81, 1.592, 5.443], [5.005, 3.389, 1.034], [5.7, 10.378, 0.114]]}}, "structure_relaxed_by_dft": {"cubic_cell_side_angstrom": 10.791, "positions_angstrom": {"Al": [[9.512, 6.377, 7.168], [8.736, 9.02, 3.841], [2.156, 4.087, 4.626], [4.85, 7.88, 7.623], [6.445, 3.48, 4.057], [8.299, 8.931, 6.981], [9.814, 3.625, 7.605], [3.009, 6.443, 8.827], [1.624, 5.445, 0.176], [2.063, 6.935, 2.229], [9.125, 4.742, 1.584], [7.552, 2.248, 8.358], [2.315, 2.567, 10.392], [10.102, 10.615, 1.988], [2.139, 8.951, 3.994], [2.118, 7.853, 6.337], [8.221, 9.283, 0.377], [6.789, 0.169, 6.447], [5.617, 3.684, 9.147], [1.154, 10.534, 6.437], [9.073, 2.527, 10.694], [6.302, 7.702, 3.454]], "Nb": [[4.334, 5.437, 3.325], [1.584, 1.928, 2.627], [4.248, 9.025, 1.951], [9.656, 0.55, 7.827], [10.626, 2.151, 4.936], [9.917, 6.264, 3.907], [3.928, 10.074, 6.049], [5.964, 5.936, 5.649], [0.384, 7.233, 9.247], [8.263, 6.665, 10.166], [7.985, 1.014, 3.723], [3.012, 3.698, 7.591]], "Ni": [[9.186, 8.799, 9.122], [0.406, 3.478, 0.666], [9.612, 0.248, 10.267], [3.608, 4.471, 10.04], [8.227, 2.187, 5.965], [5.804, 6.165, 9.808], [4.421, 3.703, 5.433], [0.702, 10.111, 9.116], [9.794, 4.834, 9.88], [10.711, 8.708, 7.322], [8.307, 4.762, 5.856], [4.37, 1.643, 9.751], [0.571, 10.694, 3.976], [6.212, 8.578, 5.86], [6.184, 7.867, 0.76], [7.434, 10.767, 8.977], [8.183, 7.22, 5.335], [2.549, 0.84, 8.206], [1.585, 6.486, 4.461], [1.121, 5.895, 7.127], [5.439, 1.477, 4.899], [0.066, 8.352, 2.664], [9.858, 2.199, 2.249], [7.417, 4.252, 10.578], [10.564, 6.601, 1.014], [10.79, 4.596, 5.531], [2.638, 8.894, 8.329], [0.432, 4.388, 2.934], [8.952, 3.649, 3.871], [8.001, 0.738, 1.197], [9.455, 10.63, 5.518], [0.96, 2.349, 7.021], [5.521, 9.971, 4.111], [10.7, 8.992, 0.314], [3.378, 5.812, 6.004], [3.481, 1.081, 1.24], [1.145, 4.382, 8.981], [7.418, 3.004, 1.906], [4.136, 7.779, 4.652], [6.59, 1.915, 10.586], [8.39, 7.33, 1.956], [4.935, 5.396, 7.765], [7.018, 9.636, 2.295], [4.78, 10.3, 8.502], [3.381, 0.228, 3.504], [4.357, 8.291, 10.033], [7.791, 4.763, 8.309], [2.108, 7.965, 0.058], [2.674, 4.215, 1.832], [6.377, 3.526, 6.737], [4.017, 6.355, 0.82], [10.703, 8.386, 5.085], [6.651, 8.568, 9.277], [1.823, 9.903, 1.791], [0.884, 0.862, 0.403], [3.948, 2.717, 3.291], [7.484, 5.603, 3.632], [0.185, 2.114, 9.255], [7.138, 6.905, 7.621]], "W": [[4.76, 1.755, 7.312], [5.633, 1.059, 2.37], [2.912, 10.333, 10.301], [6.369, 5.582, 1.552], [2.825, 1.625, 5.453], [5.012, 3.471, 1.051], [5.672, 10.417, 0.104]]}}, "notes_on_the_results": {"why_null": "Values of youngs_modulus_gpa, bulk_modulus_gpa and shear_modulus_gpa that aren't known to be sound are left out."}, "run_times": ["melt and quench on the learned potential PET-MAD-S 1.6, 6 runs (100 atoms): 4,103 to 4,353 s each on 4 vCPUs (Intel Xeon).", "r²SCAN relaxation in VASP, 6 runs (100 atoms): 614 to 3,362 s each on 16 vCPUs (AMD EPYC, Intel Xeon).", "r²SCAN elastic constants in VASP, 6 runs (100 atoms): 1,083 to 2,324 s each on 16 vCPUs (AMD EPYC, Intel Xeon)."]}